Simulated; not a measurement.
{"formula": "Na3Li3ZnF8", "space_group": "R-3m", "property": "refractive index and optical absorption", "method": {"name": "r²SCAN by independent particles, moved to HSE06's gap, without excitons, local fields, phonons or spin–orbit coupling", "program": "dft", "known_error": "In our tests on 54 crystals with direct gaps over 1.2 eV, it missed the refractive index measured below the gap by 3% on average, while Abbe numbers were about a quarter too high, and absorption near the edge was often only half the measured."}, "notes": ["The onsets rest on HSE06's gap, which is too narrow in such halides, and leave out excitons, which lower a real edge and so take back part of that error. In our tests on five, that gap lay from 1.5 eV under the measured edge of absorption to 0.3 above it.", "The remaining notes are on the crystal's structure and ground state.", "The gap of a halide in r²SCAN is typically 25 to 35% too narrow, by our tests."], "structure": {"cell": {"a": 6.014, "c": 15.578}, "sites": [["Na", "9d", 0.5, 0, 0.5], ["Li", "9e", 0.5, 0, 0], ["Zn", "3a", 0, 0, 0], ["F", "6c", 0, 0, 0.2595], ["F", "18h", 0.1618, 0.8382, 0.0711]], "relaxed_in": "r²SCAN", "starting_structure": "a calculated one from the Alexandria database"}, "values": {"refractive_index_at_long_wavelengths": 1.37, "electronic_permittivity": 1.88, "refractive_index_at_589_nm": 1.38, "refractive_index_at_589_nm_by_polarisation": {"across c": 1.38, "along c": 1.37}, "birefringence_at_long_wavelengths": 0.002, "birefringence_at_589_nm": 0.002, "abbe_number": 110, "onset_of_direct_absorption_at_1_per_μm_eV": 9.1, "onset_above_band_gap_eV": 1.19, "onset_of_direct_absorption_at_10_per_μm_eV": 9.42, "direct_absorption_at_589_nm_per_μm": 0, "efficiency_of_an_ideal_solar_cell_0.5_μm_thick_by_direct_absorption_percent": 0.0}, "ground_state": {"method": "r²SCAN", "program": "dft", "energy_above_hull_meV_per_atom": 46, "magnetic_order": "none"}, "notes_on_the_results": {"notes": ["Every transition is moved up by 1.68 eV, which makes the least direct gap 7.91 eV, as in HSE06. That is also its band gap.", "The transition across r²SCAN's least direct gap, at Γ, is forbidden or nearly so: its Kane energy 2|p|²/m is under 0.01 eV. The first transition at that point whose mean Kane energy is 1 eV or more lies 1.22 eV higher.", "Direct absorption that is under 1 per μm, but can still matter in a thick piece, begins at the least direct gap of 7.91 eV.", "Some polarisation reaches 1 per μm at 8.99 eV, and at 9.22 eV all of them do, a spread of 0.23 eV. By axis, it is first reached at 8.99 eV across c and 9.22 eV along c.", "Up to 15 eV, the mean ε₂, smoothed by 0.1 eV, has peaks of 1.2 at 10.9 eV and 1.3 at 13.7 eV."]}, "run_times": {"this_property": ["HSE06 single point with band energies (15 atoms, 3×3×3 k-mesh, bands at 3 k-points): 13 s on 16 vCPUs (Intel Xeon).", "r²SCAN single point with independent-particle optics (15 atoms, 100 k-points, 94 bands, k·p interpolation between the k-points): 50 s on 4 vCPUs (Intel Xeon).", "r²SCAN single point with independent-particle optics (15 atoms, 100 k-points, 1 k-point for the optics, 28 empty bands): 13 s on 4 vCPUs (Intel Xeon).", "Together these used 7.7 vCPU-minutes."]}}